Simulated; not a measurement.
{"formula": "C12H8CdN10S2", "space_group": "Aea2", "property": "one free layer's structure and bands, and the energy to peel it off the crystal", "method": {"name": "r²SCAN+rVV10, with HSE06 for the gap that is marked so", "program": "dft", "known_error": "In our tests its exfoliation energies lay within the wide scatter of measurements for three crystals and 35% under the one measurement for a fourth, the gaps of 11 monolayers were on average a fifth narrower than tunnelling spectra give on a substrate (which itself narrows them), and the ionisation energies of three dichalcogenides were within 0.15 eV of the usual values on a substrate, so that with the narrow gaps their affinities came out 0.4 to 0.6 eV too large, while wide-gap BN's ionisation energy was 1.5 eV too small. Those tests were all without HSE06."}, "notes": ["X lies along the layer's a, and Y along its b.", "The layer's values leave out spin–orbit coupling.", "The shortest contact between the crystal's layers is C–H.", "The layer was relaxed with about 14 Å of vacuum between its images, keeping its symmetry, and wasn't tested for distortions or unstable vibrations. Its cell is converged to about 0.3% by its stress, with any steps made between relaxations in fixed cells.", "The space group and the ground state are the bulk crystal's, as are the sizes of the errors in the later notes, though their warnings about the method hold for the layer too.", "The remaining notes are on the crystal's structure and ground state.", "The gap in r²SCAN+rVV10 is typically 20 to 30% too narrow, by our tests."], "caution": "Some of these results are doubtful; see the notes after them.", "structure": {"free_layer": {"layer_group_in_its_standard_setting": "pb2n", "cell": {"a": 8.354, "b": 10.292, "gamma": 90.0}, "columns": ["element", "x", "y", "height_Å"], "atoms": [["Cd", 0.0, 0.0068, 0.0], ["Cd", 0.5, 0.5068, 0.0], ["C", 0.6545, 0.2809, -4.485], ["C", 0.8455, 0.7809, -4.485], ["C", 0.7301, 0.6816, -4.467], ["C", 0.7699, 0.1817, -4.467], ["C", 0.609, 0.3373, -3.304], ["C", 0.891, 0.8373, -3.304], ["C", 0.7055, 0.6934, -2.239], ["C", 0.7945, 0.1934, -2.239], ["C", 0.1952, 0.4922, -2.057], ["C", 0.3048, 0.9922, -2.057], ["C", 0.7431, 0.7533, -0.239], ["C", 0.7569, 0.2534, -0.239], ["C", 0.2431, 0.2534, 0.239], ["C", 0.2569, 0.7533, 0.239], ["C", 0.6952, 0.9922, 2.057], ["C", 0.8048, 0.4922, 2.057], ["C", 0.2055, 0.1934, 2.239], ["C", 0.2945, 0.6934, 2.239], ["C", 0.109, 0.8373, 3.304], ["C", 0.391, 0.3373, 3.304], ["C", 0.2301, 0.1817, 4.467], ["C", 0.2699, 0.6816, 4.467], ["C", 0.1545, 0.7809, 4.485], ["C", 0.3455, 0.2809, 4.485], ["N", 0.6606, 0.6372, -3.372], ["N", 0.8394, 0.1372, -3.372], ["N", 0.6826, 0.2926, -2.199], ["N", 0.8174, 0.7926, -2.199], ["N", 0.1682, 0.9945, -1.747], ["N", 0.3318, 0.4945, -1.747], ["N", 0.6593, 0.6688, -0.984], ["N", 0.8407, 0.1688, -0.984], ["N", 0.6595, 0.3308, -0.92], ["N", 0.8405, 0.8308, -0.92], ["N", 0.1595, 0.8308, 0.92], ["N", 0.3405, 0.3308, 0.92], ["N", 0.1593, 0.1688, 0.984], ["N", 0.3407, 0.6688, 0.984], ["N", 0.6682, 0.4945, 1.747], ["N", 0.8318, 0.9945, 1.747], ["N", 0.1826, 0.7926, 2.199], ["N", 0.3174, 0.2926, 2.199], ["N", 0.1606, 0.1372, 3.372], ["N", 0.3394, 0.6372, 3.372], ["H", 0.5998, 0.3116, -5.411], ["H", 0.9002, 0.8116, -5.411], ["H", 0.6943, 0.6357, -5.397], ["H", 0.8057, 0.1357, -5.397], ["H", 0.5206, 0.413, -3.166], ["H", 0.9794, 0.913, -3.166], ["H", 0.2333, 0.2595, -0.835], ["H", 0.2667, 0.7595, -0.835], ["H", 0.7333, 0.7595, 0.835], ["H", 0.7667, 0.2595, 0.835], ["H", 0.0206, 0.913, 3.166], ["H", 0.4794, 0.413, 3.166], ["H", 0.1943, 0.1357, 5.397], ["H", 0.3057, 0.6357, 5.397], ["H", 0.0998, 0.8116, 5.411], ["H", 0.4002, 0.3116, 5.411], ["S", 0.0095, 0.4873, -2.497], ["S", 0.4905, 0.9873, -2.497], ["S", 0.5095, 0.9873, 2.497], ["S", 0.9905, 0.4873, 2.497]], "relaxed_in": "r²SCAN+rVV10"}, "bulk_crystal": {"cell": {"a": 8.425, "b": 18.765, "c": 10.245}, "sites": [["Cd", "4a", 0, 0, -0.0037], ["C", "8b", 0.1179, 0.178, 0.165], ["C", "8b", 0.1682, 0.2403, 0.221], ["C", "8b", 0.191, 0.3987, 0.0097], ["C", "8b", 0.2031, 0.1186, 0.8096], ["C", "8b", 0.2178, 0.2379, 0.8209], ["C", "8b", 0.2498, 0.0123, 0.752], ["N", "8b", 0.1533, 0.1782, 0.8653], ["N", "8b", 0.1562, 0.0497, 0.1739], ["N", "8b", 0.1625, 0.0509, 0.8355], ["N", "8b", 0.1696, 0.4065, 0.5093], ["N", "8b", 0.1853, 0.1178, 0.2107], ["H", "8b", 0.0307, 0.1724, 0.0881], ["H", "8b", 0.1183, 0.2904, 0.1885], ["H", "8b", 0.1771, 0.2867, 0.8668], ["H", "8b", 0.2455, 0.4549, 0.2471], ["S", "8b", 0.0015, 0.3862, 0.0109]], "relaxed_in": "r²SCAN+rVV10", "starting_structure": "a measured one from the Crystallography Open Database"}}, "values": {"exfoliation_energy_meV_per_Å2": 19.5, "exfoliation_energy_meV_per_atom": 26, "layer_band_gap_eV": 2.39, "layer_gap_is_direct": null, "layer_least_direct_gap_eV": 2.4, "layer_least_direct_gap_at": "X", "layer_band_gap_hse06_eV": 3.19, "layer_ionisation_energy_eV": 4.7, "layer_electron_affinity_eV": 2.31, "layer_magnetic_order": "none", "layer_thickness_between_outermost_nuclei_Å": 10.82, "layer_strain_when_freed_percent": {"least": -0.8, "greatest": 0.5}, "layer_spacing_in_the_crystal_Å": 9.38, "shortest_contact_between_layers_Å": 2.56}, "ground_state": {"method": "r²SCAN+rVV10", "program": "dft", "energy_above_hull_meV_per_atom": 256, "magnetic_order": "none"}, "notes_on_the_results": {"notes": ["The layer's gap comes out indirect, with its valence top at X and its conduction bottom at Γ, but by under 0.1 eV, too little for the method to settle.", "In HSE06, by the DFT code, at the same positions and without spin–orbit coupling, the layer's gap is 3.19 eV, direct or nearly so. The crystal's gap in HSE06 is 3.25 eV."]}, "run_times": {"this_property": ["r²SCAN+rVV10 single point, 8 runs (66 atoms): from 19 s to 30 s (both of those: 3×3×3 k-mesh) on 16 vCPUs (AMD EPYC), summing to 3.1 min.", "r²SCAN+rVV10 relaxation in a fixed cell, 5 runs (66 atoms): from 43 s (9 k-points, cell with vacuum, 8 steps) to 68 s (3×3×3 k-mesh, 8 steps) on 16 vCPUs (AMD EPYC), summing to 4.9 min.", "r²SCAN+rVV10 single point with band energies, 2 runs (66 atoms, 9 k-points, cell with vacuum): 63 s (bands at 18 k-points) and 1.7 min (bands at 25 k-points) on 16 vCPUs (AMD EPYC).", "HSE06 single point with band energies, 2 runs (66 atoms, bands at 1 k-point): 38 s (12 k-points) and 64 s (4 k-points, cell with vacuum) on 32 vCPUs (AMD EPYC).", "Together these used 3.8 vCPU-hours."]}}